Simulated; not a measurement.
{"formula": "C11H13BrN2O", "space_group": "P2_1", "property": "spin–orbit splittings at the band edges", "method": {"name": "r²SCAN with spin–orbit coupling", "program": "dft", "known_error": "In our tests on 11 semiconductors with no atom heavier than tellurium, r²SCAN's split-off energies were typically 5% under the measured ones (in Carrier and Wei, arXiv:cond-mat/0403409), while its gaps are usually too narrow, and its spin splittings have had only one test against measurement (Sakano et al., arXiv:1205.3005)."}, "notes": ["The bands, and so the gap, were made self-consistent with spin–orbit coupling, with no atom moved.", "Coordinates of k are in the reciprocal axes of the conventional cell.", "The remaining notes are on the crystal's structure and ground state.", "In a crystal of molecules, the gap in r²SCAN+rVV10 was typically 35 to 45% narrower than by G₀W₀ in our tests."], "values": {"r²SCAN_gap_without_the_coupling_eV": 4.03, "r²SCAN_gap_with_the_coupling_eV": 4.02, "valence_top_at": "Γ", "conduction_bottom_at": "near k = (0.37, 0, 0.46)", "valence_spin_splitting_meV": 0, "valence_spin_splitting_coefficient_α_eV_Å": "under 0.05", "conduction_spin_splitting_meV": 2}, "structure": {"cell": {"a": 7.212, "b": 8.114, "c": 9.161, "beta": 91.28}, "sites": [["C", "2a", 0.0128, 0, 0.1292], ["C", "2a", 0.0775, 0.8346, 0.4357], ["C", "2a", 0.1039, 0.3828, 0.6365], ["C", "2a", 0.1114, 0.8766, 0.5817], ["C", "2a", 0.1416, 0.514, 0.989], ["C", "2a", 0.214, 0.7494, 0.3613], ["C", "2a", 0.2676, 0.4321, 0.8748], ["C", "2a", 0.2771, 0.8348, 0.6525], ["C", "2a", 0.382, 0.7079, 0.4295], ["C", "2a", 0.3987, 0.2998, 0.9291], ["C", "2a", 0.4113, 0.7522, 0.5742], ["H", "2a", 0.0246, 0.1148, 0.1927], ["H", "2a", 0.0061, 0.9438, 0.6405], ["H", "2a", 0.1505, 0.9584, 0.0991], ["H", "2a", 0.1197, 0.4343, 0.0831], ["H", "2a", 0.142, 0.507, 0.5986], ["H", "2a", 0.1831, 0.637, 0.0235], ["H", "2a", 0.1903, 0.7162, 0.248], ["H", "2a", 0.2136, 0.2995, 0.6002], ["H", "2a", 0.2055, 0.1376, 0.8693], ["H", "2a", 0.3032, 0.8637, 0.7665], ["H", "2a", 0.3471, 0.5252, 0.8158], ["H", "2a", 0.4007, 0.0452, 0.9561], ["H", "2a", 0.4868, 0.6411, 0.3706], ["O", "2a", 0.4498, 0.836, 0.0127], ["N", "2a", 0.0998, 0.3753, 0.7945], ["N", "2a", 0.3359, 0.1467, 0.9119], ["Br", "2a", 0.3615, 0.1949, 0.3294]], "relaxed_in": "r²SCAN+rVV10", "starting_structure": "a measured one from the Crystallography Open Database"}, "ground_state": {"method": "r²SCAN+rVV10", "program": "dft", "energy_above_hull_meV_per_atom": 234, "magnetic_order": "none"}, "notes_on_the_results": {"notes": ["Without the coupling, neither edge is a threefold level that lies clear of the other bands, so no split-off energy is given.", "Spins at the valence edge: the band's two branches lie within 1 meV of each other. Near Γ they have no splitting that is linear in k, or one with a coefficient under 0.05 eV Å. The fit gives about 0.005, which is too small to be resolved here.", "Spins at the conduction edge: the band's two branches lie 2.1 meV apart. The edge lies 0.113 Å⁻¹ from the zone-boundary point k = (0.5, 0, −0.5), where time reversal makes them meet, and 26 meV lower than the band there. That is more than the splitting, so the edge has been moved by something else, and no linear coefficient describes it. Close to that point the band's branches part by 2αk, with α of 0.06 eV Å roughly along [1 0 0] and next to nothing across it, which doesn't count as the edge's."]}, "run_times": {"this_property": ["r²SCAN single point, 2 runs (56 atoms): 14 s (24 k-points) and 15 s (72 k-points) on 16 vCPUs.", "r²SCAN single point with band energies, 3 runs (56 atoms, 24 k-points): from 14 s (bands at 10 k-points) to 23 s (bands at 60 k-points) on 16 vCPUs (AMD EPYC), summing to 55 s.", "r²SCAN+SOC single point with band energies (56 atoms, 24 k-points, with a search for the band edges over many further k-points): 2.8 min on 16 vCPUs (Intel Xeon).", "Together these used 67 vCPU-minutes."]}}